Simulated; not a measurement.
{"formula": "CuZnF6", "space_group": "R-3", "property": "plasma frequency and Fermi velocity", "method": {"name": "r²SCAN", "program": "The DFT code and BoltzTraP2 26.3.1", "known_error": "In our tests on 28 metals, its plasma frequencies missed the measured ones by 13% in the median and were mostly too high, most of all in the magnets Fe and FeSn, at 1.7 and 2.6 times the measured."}, "notes": ["BoltzTraP2 interpolated the bands from 1074 irreducible k-points. The sums over the Fermi surface are at 300 K, without spin–orbit coupling. The plasma frequency is Drude's, unscreened. All electrons are taken to have one mean free path λ, which isn't calculated. Correlations that make electrons heavier are left out.", "These are the figures of the magnetic order that is given, and can change much with that order.", "The remaining notes are on the crystal's structure and ground state.", "Without a U, r²SCAN can turn an insulating oxide or halide with moments into a metal.", "r²SCAN can give a metal moments that are too large, or that the real one lacks, and can choose the wrong order."], "caution": "The crystal's structure or ground state is in some doubt; see the notes after the results.", "structure": {"cell": {"a": 4.955, "c": 13.111}, "sites": [["Cu", "3a", 0, 0, 0], ["Zn", "3b", 0, 0, 0.5], ["F", "18f", 0.0121, 0.3862, 0.7477]], "relaxed_in": "r²SCAN", "starting_structure": "a calculated one from the Alexandria database"}, "values": {"plasma_frequency_eV": 1.93, "rms_fermi_velocity_1e5_m_per_s": 2.59, "resistivity_times_mean_free_path_1e-16_ohm_m2": 36.9, "lowest_plasma_frequency_eV": 1.82, "highest_plasma_frequency_eV": 2.12, "resistivity_times_mean_free_path_along_best_axis_1e-16_ohm_m2": 32.1, "resistivity_times_mean_free_path_along_worst_axis_1e-16_ohm_m2": 39.9, "spin_polarisation_of_current_percent": 100}, "ground_state": {"method": "r²SCAN", "program": "dft", "energy_above_hull_meV_per_atom": 33, "magnetic_order": "ferromagnetic"}, "notes_on_the_results": {"notes": ["The plasma frequency is 1.82 eV in the ab plane and 2.12 along c, with a root mean square of 1.93.", "The resistivity times λ is 39.9 × 10⁻¹⁶ Ω m² in the ab plane and 32.1 along c, with a harmonic mean of 36.9.", "The mean plasma frequency is 1.93 eV for the majority spin and 0.00 eV for the minority spin, which add in squares. In these sums the two spins have 0.25 and 0.00 states per eV and atom. With one relaxation time, the current's spin polarisation is 100%, in favour of the majority spin.", "The remaining notes are on the crystal's structure and ground state.", "The Cu ions lie on a symmetry axis and, by a rough count from the net moment, may have their d level partly filled, and no run started from a Jahn–Teller distortion that alternates from ion to ion. So r²SCAN could have missed a gap that needs such a distortion, or an order of the orbitals or charges."]}, "run_times": {"this_property": ["r²SCAN single point with band energies, 6 runs (8 atoms, 10×10×10 k-mesh, spin-polarised): from 14 s (bands at 320 k-points) to 23 s (bands at 537 k-points) on 16 vCPUs (AMD EPYC), summing to 1.8 min.", "BoltzTraP2, band interpolation and Boltzmann transport, 3 runs (8 atoms, 2 bands): from 3 s (138 irreducible k-points) to 6 s (1,074 irreducible k-points) on 4 vCPUs (Intel Xeon), summing to 12 s.", "Together these used 29 vCPU-minutes."]}}